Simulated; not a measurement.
{"property": "capture of carriers at a defect's level", "host": "monoclinic HfO₂", "formula": "HfO2", "space_group": "P2_1/c", "defect": "an interstitial Ti", "symbol": "Ti_i", "level": "(+3/+2)", "series": ["Capture at the levels of Ti_i in monoclinic HfO₂", "Capture at the (+3/+2) level of Ti_i in monoclinic HfO₂, alone and with a neighbouring defect", "Capture at the (+3/+2) level of interstitials in monoclinic HfO₂", "Capture at the (+3/+2) level of interstitial Ti, in several hosts"], "method": "Every value is calculated by DFT, and not measured, in our plane-wave PAW DFT code. Each is under its method's name: the screened hybrid HSE06; DD-r²SCAN, which is r²SCAN with a share of 1/ε∞ = 0.22 of unscreened exact exchange; the middle-range hybrid HISS; or plain r²SCAN, whose gap is too narrow. The cell has 144 sites, on r²SCAN's lattice, with one mean-value k-point and smooth cutoffs centred on 510 eV (HSE06 and HISS) and 540 eV (DD-r²SCAN and r²SCAN). Each charge's start came from a search of many sites, shapes and spins in r²SCAN and HSE06. HSE06 relaxed those starts. To find two states that a downhill path joins, one charge's structure is then given the other charge and relaxed. Each method relaxed both states at those spins, and followed each along the line through the minima, with closed shells kept unpolarised. Lower electronic states were searched for at both minima's structures, and not at the other points. The points take a looser SCF tolerance than the default, which moved a test's energy by under 0.2 meV. Where the carrier leaves its orbital on the defect, the difference of the two curves is extended as a straight line. Levels have Kumagai and Oba's correction (Phys. Rev. B 89, 195205), and count from that method's own band edges. The ions beyond the cell are added, as a second vibration that a point charge displaces, to the relaxation energies, Huang–Rhys factors, light, barriers and cross-sections. Cross-sections follow Alkauskas, Yan and Van de Walle (Phys. Rev. B 90, 075202), on each method's anharmonic curves. All take HSE06's electron–phonon coupling with the bands within 26 meV of the edge, uncorrected for the cell's charge, and a point charge's Sommerfeld factor at HSE06's harmonic mean mass. That analysis is by our own code. There is no spin–orbit coupling, dispersion term, vibrational entropy or narrowing of the gap by vibrations.", "lab_check": {"result": "This kind missed most of the marks that were set before it was compared with measurements. Only its levels passed. The figures are HSE06's, mostly for Si, Ge and GaN, and no gate oxide or silicon nitride was checked.", "levels": "Passed in HSE06 and DD-r²SCAN, and missed in the other two. 55 of 57 were found, and missed by 0.13 eV on average (10% of the gap), and by up to 0.67. DD-r²SCAN's missed by 0.13, HISS's by 0.18 and r²SCAN's by 0.28. Differences within a host missed by 0.14 eV, which is 90% of their mean size, though those over 0.2 eV had the right sign in 93% of pairs. The only three in oxides (Ga₂O₃ and ZnO) were all about 0.4 eV too shallow (34 to 71% of their depth). HSE06's gaps of GaN and AlN are 8% too narrow, and the other hybrids' 5 to 16% too wide. Oxides' gaps may be further off.", "relaxation_energies": "Missed. 20 were too large by 0.17 eV on average (53% of the measured mean), as an offset and not a factor, and the other hybrids' were larger still. In GaN about 0.07 eV of that comes from how the measured ones are defined. Changes within a host were good to 28%, and those over 0.1 eV had the right sign in 96% of pairs. Ten phonon energies were 37% too low, largely as they leave out the ions beyond the cell.", "light": "Missed. All 16 energies were too low, by 0.45 eV on average (17%; DD-r²SCAN's missed by 12% and HISS's by 11%) and by up to 1.3 in ZnO, though changes over 0.2 eV within a host all had the right sign. Ten widths in GaN were within 11% on average, but their order was unreliable.", "cross_sections": "Missed badly. 30 of 44 got a value. The 16 that release under three times their relaxation energy were off by a median factor of 10, and by up to 10⁵. The other 14 were off by a median factor of about 6,000, and by up to 10¹⁰ or more, nearly all too low, as were all 7 at attractive centres.", "barriers": "Missed. The cross-sections' own had a value for only 11, which missed by 0.02 eV on average, or as much as their size. Of the 16 classical barriers on the curves, 8 were under 0.1 eV, and the rest were 0.12 to 2.3 eV. So a high barrier or a small cross-section here doesn't show that the real capture is slow."}, "known_error": "A random sample, of 69 levels of 25 defects, was repeated in HSE06 in a cell about twice as large, at one k-point. In gaps over 2 eV the levels moved by 0.3% of the gap on average, the relaxation energies by 1.5% of their mean and the barriers by 5% of theirs. In narrower gaps those were 1.3%, 7% and 27%, the last mostly in a few cases. Cross-sections typically moved under twofold, but at worst by over 10⁵ (in Ge). By the later, fuller set of those repeats, about one in nine distances between the minima, and one in seven Huang–Rhys factors, moved by 10% or more. Searching 26 crossings in all coordinates changed their barriers by about 20% of their mean, and lowered 5 by over 0.1 eV. In a small cell, VASP's HSE06 repeated 172 sums of the two relaxation energies to 0.3% of their mean in the wider gaps, and to 0.5% in the narrower. In one more it ended in another electronic state, and was 55% higher. A barrier that rests on an extended curve is rough. Searching 47 defects again, with three times the random moves, found a state that was over 0.1 eV lower at 5 of their 154 stable charges (3%), all in oxides.", "definitions": "Q is the mass-weighted distance along the straight line from the higher charge's minimum (x = 0) to the lower's (x = 1). A charge's relaxation energy is its energy at the other's structure above its own minimum. Its phonon energy is from the cell's curvature along Q about that minimum, and its Huang–Rhys factor counts the phonons in its relaxation. A barrier on the curves is the least classical energy at which the two states meet, with the carrier at its band's edge. Tunnelling or a crossing off the line can make a real activation energy far lower, and a repulsive centre's field adds to it. Marcus's is (released − λ)²/4λ, for the mean relaxation energy λ, where the two are within twofold. A capture is inverted if it releases more than the final charge's relaxation energy. Light's energies are vertical ones, between the level and that band's edge. They're given where they lie in the gap and both charges keep the carrier on the defect, and don't show that it glows. A width is at half height, for a Gaussian. It takes one vibration along the line for all those in the cell, and so is narrower than they would give wherever soft and stiff ones both take part. A cross-section is for direct capture by many phonons alone, into one final structure, and is the coefficient over √(3kT/m), with the density-of-states mass. It leaves out capture through excited or hydrogen-like states, other vibrations, Auger capture and light, so a real one can be far larger. The carrier is taken to be in its band, though many oxides trap holes by themselves. A host's atom between the sites, with an empty site beside it, has sometimes just swung aside by about 1 Å, with its bonds whole. A small v is a vacancy.", "notes_with_values_in_HSE06_unless_they_name_another_method": ["In this host HSE06 traps a hole with no defect, about 0.11 eV from its band's edge. So a defect binds one only by as much as its level is deeper than that.", "Some of these results are doubtful; see the notes after them."], "band_gap_eV": {"HSE06": 5.72, "DD-r²SCAN": 6.58, "HISS": 6.58, "r²SCAN": 4.59}, "level_above_valence_band_eV": {"HSE06": 3.2, "DD-r²SCAN": 3.72, "HISS": 3.79, "r²SCAN": 2.45}, "distance_between_the_minima_u½Å": {"HSE06": 2.94, "DD-r²SCAN": 2.93, "HISS": 2.87, "r²SCAN": 2.93}, "longest_move_of_an_atom_Å": {"HSE06": 0.2, "DD-r²SCAN": 0.18, "HISS": 0.17, "r²SCAN": 0.22}, "part_of_each_relaxation_energy_from_ions_beyond_the_cell_eV": 0.28, "states": [{"charge": 3, "net_spin_μB": 1, "structure_in_HSE06": "One Ti lies between the sites, with 6 O at 1.89 to 2.68 Å and 2 Hf at 2.57 to 2.68 Å.", "relaxation_energy_eV": {"HSE06": 0.93, "DD-r²SCAN": 0.97, "HISS": 1.04, "r²SCAN": 0.84}, "phonon_energy_meV": {"HSE06": 27, "DD-r²SCAN": 28, "HISS": 29, "r²SCAN": 26}, "Huang_Rhys_factor": {"HSE06": 27.0, "DD-r²SCAN": 28.0, "HISS": 29.0, "r²SCAN": 25.0}}, {"charge": 2, "net_spin_μB": 0, "structure_in_HSE06": "One Ti lies between the sites, with 6 O at 1.93 to 2.49 Å and 2 Hf at 2.53 Å.", "relaxation_energy_eV": {"HSE06": 0.97, "DD-r²SCAN": 1.01, "HISS": 1.08, "r²SCAN": 0.87}, "phonon_energy_meV": {"HSE06": 26, "DD-r²SCAN": 27, "HISS": 29, "r²SCAN": 24}, "Huang_Rhys_factor": {"HSE06": 30.0, "DD-r²SCAN": 31.0, "HISS": 31.0, "r²SCAN": 28.0}}], "electron_capture": {"reaction": "Ti_i(+3) + e⁻ → Ti_i(+2)", "centre": "attractive", "energy_released_eV": {"HSE06": 2.52, "DD-r²SCAN": 2.86, "HISS": 2.79, "r²SCAN": 2.14}, "Marcus's_barrier_eV": {"HSE06": 0.65, "DD-r²SCAN": 0.88, "HISS": 0.7, "r²SCAN": 0.48}, "emitted_light_eV": {"HSE06": 1.55, "DD-r²SCAN": 1.85, "HISS": 1.7, "r²SCAN": 1.27}, "its_width_at_0_K_eV": {"HSE06": 0.48, "DD-r²SCAN": 0.49, "HISS": 0.51, "r²SCAN": 0.45}, "absorbed_light_that_frees_the_carrier_eV": {"HSE06": 3.45, "DD-r²SCAN": 3.83, "HISS": 3.83, "r²SCAN": 2.98}, "doubts_on_the_cross_section": "With the coupling at Ti_i(+3) instead, HSE06 gives 1.7e-20 cm². An attractive centre often captures much faster through its hydrogen-like states.", "direct_multiphonon_cross_section_at_300_K_cm²": {"HSE06": 5.4e-19, "DD-r²SCAN": 4.3e-21, "HISS": 1.8e-19, "r²SCAN": 1.8e-17}, "its_range_among_the_hybrids_in_decades": 2.1, "in_HSE06": {"coupling_eV_per_u½Å": 0.049, "coupling_taken_at": "Ti_i(+2)", "Sommerfeld_factor_at_300_K": 31.0, "coefficient_at_300_K_cm³_per_s": 5e-12, "cross_section_cm²": {"150 K": 1.2e-19, "450 K": 3.2e-18}, "its_activation_energy_near_300_K_eV": 0.1}}, "hole_capture": {"reaction": "Ti_i(+2) + h⁺ → Ti_i(+3)", "centre": "repulsive", "energy_released_eV": {"HSE06": 3.2, "DD-r²SCAN": 3.72, "HISS": 3.79, "r²SCAN": 2.45}, "barrier_on_the_curves_eV": {"DD-r²SCAN": "over 2.5"}, "Marcus's_barrier_eV": {"HSE06": 1.33, "DD-r²SCAN": 1.88, "HISS": 1.75, "r²SCAN": 0.75}, "emitted_light_eV": {"HSE06": 2.27, "DD-r²SCAN": 2.75, "HISS": 2.75, "r²SCAN": 1.61}, "its_width_at_0_K_eV": {"HSE06": 0.46, "DD-r²SCAN": 0.47, "HISS": 0.49, "r²SCAN": 0.44}, "absorbed_light_that_frees_the_carrier_eV": {"HSE06": 4.17, "DD-r²SCAN": 4.73, "HISS": 4.87, "r²SCAN": 3.31}, "doubts_on_the_cross_section": "In HSE06 the capture releases over three times its relaxation energy, where one vibration gives far too little, and other routes usually take over. A point charge overstates the repulsion of so heavy or weakly screened a carrier.", "direct_multiphonon_cross_section_at_300_K_cm²": {"HSE06": "under 1e-24", "DD-r²SCAN": "under 1e-24", "HISS": "under 1e-24", "r²SCAN": "under 1e-24"}, "in_HSE06": {"coupling_eV_per_u½Å": 0.0046, "coupling_taken_at": "Ti_i(+3)", "Sommerfeld_factor_at_300_K": 6.9e-06}}, "agreement_between_methods": {"the_level_lies": {"in the gap's upper half": "HSE06, DD-r²SCAN, HISS and r²SCAN"}, "the_lower_barrier_on_the_curves_is": {"the electron's": "HSE06, DD-r²SCAN, HISS and r²SCAN"}, "the_electron's_capture_is": {"inverted": "HSE06, DD-r²SCAN, HISS and r²SCAN"}, "the_hole's_capture_is": {"inverted": "HSE06, DD-r²SCAN, HISS and r²SCAN"}, "range_of_λ_among_the_hybrids_as_percent_of_its_mean": 11}, "atoms_in_HSE06": {"orbital_that_takes_the_carrier": "By Löwdin's projections at x = 0.5 and one k-point, which can make like atoms differ, it has 61% on Ti1 (mostly d), 11% on Hf1 (mostly d) and 10% on Hf2 (mostly d), and 1% on the half of the atoms that is furthest from the defect.", "bonds_and_near_distances_that_change_most_Å_from_+3_to_+2": ["O5–Ti1 2.147 → 2.493", "O6–Ti1 2.675 → 2.494", "O5–Hf3 2.445 → 2.278", "Hf2–Ti1 2.685 → 2.530", "Hf1–O1 2.339 → 2.243", "Hf1–O7 1.994 → 2.063"], "columns": "atom | place at x = 0, in Å from the defect's middle | move to x = 1, in Å | moments at x = 0 and 1, in μB | Bader charges likewise", "nearest_atoms": ["Ti1 | 0.00 0.00 0.00 | -0.17 0.10 -0.04 | 0.70 0.00 | 1.97 1.65", "O1 | -0.28 -0.70 -1.73 | 0.01 -0.04 -0.04 | 0.00 0.00 | -1.35 -1.37", "O2 | -0.09 0.90 1.67 | 0.02 0.02 0.03 | 0.01 0.00 | -1.36 -1.37", "O3 | -0.71 -1.63 0.81 | 0.02 -0.02 0.00 | 0.04 0.00 | -1.37 -1.38", "O4 | 0.35 1.75 -0.85 | -0.01 0.09 -0.04 | 0.02 0.00 | -1.37 -1.38", "O5 | 1.89 -1.02 -0.12 | 0.12 -0.09 -0.02 | 0.03 0.00 | -1.42 -1.42", "Hf1 | 1.79 0.40 -1.80 | -0.09 -0.05 0.07 | 0.08 0.00 | 2.66 2.59", "O6 | -2.36 1.25 0.09 | 0.01 0.04 -0.02 | 0.01 0.00 | -1.42 -1.42", "Hf2 | -2.10 -0.17 1.66 | 0.06 0.01 -0.01 | 0.05 0.00 | 2.69 2.59", "O7 | 3.20 1.52 -2.64 | -0.04 -0.02 0.03 | 0.01 0.00 | -1.38 -1.40", "Hf3 | 3.71 -2.28 -1.14 | -0.01 0.01 0.01 | 0.00 0.00 | 2.77 2.77"]}, "curves_in_HSE06": {"columns": "x | Q in u½Å | the cell's energy in eV above its own minimum, of Ti_i(+3) | of Ti_i(+2). Brackets mark a point that the curve leaves out, as one charge's electrons are changing their state there or before it, and a dash one that wasn't obtained.", "points": ["-1.47 | -4.33 | 2.639 | (4.869)", "-1.15 | -3.39 | 1.447 | 3.490", "-0.82 | -2.41 | 0.647 | 2.387", "-0.45 | -1.31 | 0.170 | 1.461", "0.00 | 0.00 | 0.000 | 0.686", "0.25 | 0.73 | 0.045 | 0.384", "0.50 | 1.47 | 0.173 | 0.171", "0.75 | 2.20 | 0.375 | 0.043", "1.00 | 2.94 | 0.649 | 0.000", "1.45 | 4.27 | 1.322 | 0.144", "1.92 | 5.64 | 2.265 | 0.608", "2.39 | 7.01 | 3.465 | 1.410", "2.86 | 8.41 | 4.992 | 2.613"]}, "host_crystal": {"primitive_cell_Å": ["5.1136 0.0000 -0.0068", "0.0000 5.1816 0.0000", "-0.8647 0.0000 5.2237"], "supercell_matrix": [[-1, 2, -1], [1, 2, 1], [2, -1, -1]], "nearest_image_Å": 12.4, "means_over_directions_in_r²SCAN": {"optical_permittivity": 4.55, "static_permittivity": 17.6, "mean_longitudinal_optical_phonon_meV": 83}, "masses_of_one_band_and_valley_in_HSE06": {"electron": {"density_of_states": 1.6, "harmonic_mean": 1.3}, "hole": {"density_of_states": 3.1, "harmonic_mean": 2.7}}}, "notes_on_the_results": {"notes_with_values_in_HSE06_unless_they_name_another_method": ["In the search for starts Ti_i(+2) had another spin within 0.1 eV, so its spin is undecided.", "At its own structure Ti_i(+2) has a lower electronic state than the one whose values are given: by 0.03 eV in DD-r²SCAN (net spin 0 μB) and 0.03 eV in HISS (net spin 0 μB).", "At the other charge's structure Ti_i(+2) has a lower electronic state than the one whose values are given: by 0.05 eV in DD-r²SCAN (net spin 0 μB) and 0.06 eV in HISS (net spin 0 μB)."]}, "run_times": ["HSE06 relaxation and search for lower electronic states in our DFT code, 3 runs (145 atoms): 49 to 80 s each on one H100.", "HSE06 in our DFT code: both charges' relaxations, the points of both curves, and the searches for lower electronic states (145 atoms): 382 s on one H100.", "HSE06 relaxation of the perfect supercell, and band edges in the primitive cell, in our DFT code (144 atoms): 19 s on one H200.", "HSE06 electron–phonon couplings with the band edges in our DFT code (145 atoms): 182 s on one H100.", "DD-r²SCAN in our DFT code: both charges' relaxations, the points of both curves, and the searches for lower electronic states (145 atoms): 813 s on one H100.", "DD-r²SCAN relaxation of the perfect supercell, and band edges in the primitive cell, in our DFT code (144 atoms): 17 s on one H200.", "HISS in our DFT code: both charges' relaxations, the points of both curves, and the searches for lower electronic states (145 atoms): 721 s on one H100.", "HISS relaxation of the perfect supercell, and band edges in the primitive cell, in our DFT code (144 atoms): 49 s on one H200.", "r²SCAN in our DFT code: both charges' relaxations, the points of both curves, and the searches for lower electronic states (145 atoms): 2,326 s on 32 vCPUs (Intel Xeon).", "r²SCAN relaxation of the perfect supercell, and band edges in the primitive cell, in our DFT code (144 atoms): 20 s on 32 vCPUs (AMD EPYC)."]}